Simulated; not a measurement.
{"formula": "SrCo2O4", "space_group": "Pmmn", "property": "orbital make-up of the electronic states", "method": {"name": "r²SCAN+U (U = 2.3 eV on Co), with Löwdin's projections of the states", "program": "our DFT code", "known_error": "In our tests on eleven compounds of Cr to Ni, VASP's U, which acts on other orbitals than our DFT code's, gave the d states 1 to 9 points more of the valence edge, in one made the lowest empty state another band's, and moved the d states' centre up by up to 0.4 eV and the anion's p down by up to 0.6 in the five where those were compared, while another choice of orbitals often changes a share by 10 to 60% of itself."}, "notes": ["Our DFT code projects the states on free atoms' orbitals, made orthogonal by Löwdin's method, and our own script averages over energy, so counts and shares are approximate.", "A shell's centre is the mean energy of the middle 80% of its filled states, over all its element's atoms, and its marks are the means around their 10% and 90% points. Its count includes its share of the bonds, so a formally empty shell has one too.", "What a shell has below the lowest energy that is counted, as in the 2s bands of N, O and F, is left out, so its count can be short.", "Energies are from the valence-band top, and states are counted down to −12 eV. A shell may have gaps between its marks, so its centre is a mean and needn't be a level. Weight in a distant band can pull a mark far out, and the centre too.", "The U lowers the filled states of the shell that it acts on and raises the empty ones, so these figures depend on its size.", "The shares of the highest filled and the lowest empty state are means over any states that are degenerate with them. Those within 0.3 eV can differ, since a flatter band nearby can outweigh that state.", "The rest of the states lies in shells that aren't named, such as most elements' outer s, or in no orbital, as between the atoms. Most metals' empty p shells aren't projected on, so their neighbours' counts and shares take in part of that weight.", "The empty d shell of Sr is projected on for the shares, and not for the counts.", "The d shell of Sr is wide enough to take in part of the neighbours' states, so its weight in the filled states can be too high.", "The remaining notes are on the crystal's structure and ground state.", "In a compound of low-spin Fe, Co or Ni without moments, the gap in r²SCAN+U can be too wide as well as too narrow."], "structure": {"origin_choice": 2, "cell": {"a": 5.697, "b": 11.413, "c": 4.946}, "sites": [["Sr", "2a", 0.25, 0.25, 0.1351], ["Sr", "2b", 0.25, 0.75, 0.4558], ["Co", "4c", 0, 0, 0], ["Co", "4e", 0.25, 0.0033, 0.5004], ["O", "4e", 0.25, 0.0876, 0.8295], ["O", "4e", 0.25, 0.5836, 0.1653], ["O", "8g", 0.0021, 0.5894, 0.6656]], "relaxed_in": "r²SCAN+U (U = 2.3 eV on Co)", "starting_structure": "a guess, made by putting other elements into another crystal's structure, and relaxing or resizing it with learned potentials"}, "values": {"filled_shells": {"Co 3d": {"electrons_per_atom": 7.2, "centre_eV": -1.97, "lower_mark_eV": -4.9, "upper_mark_eV": -0.4}, "O 2p": {"electrons_per_atom": 5.1, "centre_eV": -3.17, "lower_mark_eV": -5.4, "upper_mark_eV": -0.7}}, "shares_within_0.3_eV_of_the_valence_band_top_percent": {"Co 3d": 57, "O 2p": 40, "Sr 4d": 1, "the rest": 2}, "shares_within_0.3_eV_of_the_conduction_band_bottom_percent": {"Co 3d": 67, "O 2p": 19, "Sr 4d": 4, "the rest": 9}, "shares_of_the_highest_filled_state_percent": {"Co 3d": 54, "O 2p": 44, "the rest": 2}, "shares_of_the_lowest_empty_state_percent": {"Co 3d": 67, "O 2p": 13, "Sr 4d": 8, "the rest": 12}}, "ground_state": {"method": "r²SCAN+U", "program": "our DFT code", "energy_above_hull_meV_per_atom": 0, "magnetic_order": "none"}, "run_times": {"this_property": ["Our DFT code, r²SCAN+U single point with density of states, 2 runs (28 atoms, 75 k-points, 550-point k-mesh for the density of states): 60 to 64 s each on 16 vCPUs (AMD EPYC).", "Of these, the runs added for the analysis of the shells (methods run: r²SCAN+U) used 17 vCPU-minutes.", "Of these, the runs added for the analysis of the band edges (methods run: r²SCAN+U) used 16 vCPU-minutes.", "A calculation may also rest on runs that weren't added for it."]}}